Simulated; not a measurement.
{"material": "amorphous SiO₂/largely crystalline HfO₂ with an oxide layer of 75% Yb and 25% Mg", "family": "dipole layers between amorphous silica and largely crystalline hafnia", "design": {"dopant": "Mg", "codopant": "Yb", "share": 75}, "added_cations_1e14_per_cm2": {"Mg": 1.81, "Yb": 5.44}, "method": "Learned potentials made this structure. NEP89 quenched the two films, and PET-MAD relaxed them, and then, with every mass set to 25 u, melted the middle of the stack at 5000 K, held it at 3200 K for 4.5 ps, cooled it to 1400 K in 9 ps and then to 100 K, and relaxed it. r²SCAN in VASP at 420 eV (PAW, Γ point, dipole correction) then relaxed it for up to 12 steps, towards 0.12 eV/Å. Atoms tagged 0 stayed where the potentials put them, and those tagged 2 moved as one body. A threshold shift is the vacuum step of a blank, which is the same stack with a layer of HfO₂, less this stack's. The learned potential is poor for open 4f shells, so it melted Lu in place of Yb, and only the DFT relaxation tells the two apart. There Yb is trivalent, with its 4f electrons held in the core, so their levels are left out of the gap. Our DFT code has no PAW file of Eu, Gd or Yb with 4f in the core, so VASP calculated these cells. The undoped ones are our DFT code's.", "check_against_measurements": "This method missed its check: for six elements, differences between mean shifts were 0.32 V off, where 0.25 was allowed and predicting no change gives 0.44. That supports a large change's direction, and not its size. The other quantities are unchecked. No measured shift was compared for Yb.", "limits": "There is no silicon channel, gate metal or fixed charge, and the layer was put at the interface by hand. The potentials have no explicit long-range electrostatics. PET-MAD's energies favour large dipoles more than r²SCAN's do, so it probably exaggerates differences between layers. The slab's free faces can set its gap. The melt's height is fixed by an assumed volume for each oxide, which the added thickness mostly repeats.", "note": "This is one small glass. Its step scatters from glass to glass by 0.6 to 1.2 V, depending on the layer, so only the mean of many is a prediction. A state's shares are of its weight inside VASP's PAW spheres, and another division would give other shares.", "zero_of_the_shifts": "The blank only adds HfO₂ to HfO₂, which should shift nothing, yet its vacuum step lies 0.26 ± 0.05 V from that of the stack with no layer, for an unknown cause. So the zero of these shifts is unsure by about that much, and those from the blank were mostly more negative than the measured ones.", "threshold_shift_of_all_cells_V": {"mean": -0.277, "standard_error": 0.067, "cells": 126, "mean_from_the_stack_with_no_layer": -0.003}, "r2SCAN": {"vacuum_step_hafnia_less_silica_eV": -1.032, "slab_gap_eV": 4.316, "highest_filled_state_shares": {"Si": 0.0, "O": 0.92, "Hf": 0.0, "Yb": 0.07, "Mg": 0.0}, "lowest_empty_state_shares": {"Si": 0.0, "O": 0.15, "Hf": 0.84, "Yb": 0.01, "Mg": 0.0}, "threshold_shift_V": -0.209, "largest_force_left_eV_per_angstrom": 0.103, "dopants": {"Mg": {"effective_coordination_number": 4.66, "oxygen_bond_angstrom": 2.031, "share_of_its_oxygens_on_Si": 0.0, "share_of_its_oxygens_on_Hf": 1.0}, "Yb": {"effective_coordination_number": 4.8, "oxygen_bond_angstrom": 2.169, "share_of_its_oxygens_on_Si": 0.55, "share_of_its_oxygens_on_Hf": 0.45}}, "Si_O_Si_bridges": 41, "oxygens_on_one_Si": 14, "O_O_bonds": 0}, "structure_from_the_learned_potentials": {"cell_angstrom": [10.5, 10.5, 29.0], "elements": "Si Si O O O O Si Si O Si Si Si O O Si O O O O O Si Si Si O Si Si O O Si Si O Si O O O O O Si Si O O O O O O O O O O O Si O Si O O O Si O O O Si O O O O O O O O Si Si O O O O O Hf Hf Hf O O O Hf O O O O O Hf O Hf O Hf O O O O Hf O O Hf O Hf Hf Hf O O Hf Hf O Hf O O O O O Hf O O O O O Hf Hf Hf O Hf O Hf O O O O O O Hf O O O O O Hf O Hf Yb Yb O O O O Mg Yb O Yb O O Yb Yb Mg O O O O", "tags": "1110111010001000001010101001111100010000111001100100101001011110011001011121111112121222212121211222122211121122221211122121211222111122222211211111111111111111111", "positions_angstrom": [[6.241, 2.969, 14.022], [8.256, 0.912, 9.279], [2.054, 5.762, 9.651], [2.651, 1.291, 7.31], [5.218, 4.013, 13.235], [10.376, 1.357, 12.058], [4.07, 9.303, 12.89], [8.625, 1.405, 6.2], [7.872, 8.25, 12.772], [2.862, 2.906, 7.24], [1.826, 6.92, 8.593], [10.411, 3.842, 6.151], [3.319, 8.172, 13.734], [6.499, 3.457, 7.474], [7.624, 4.631, 7.518], [4.256, 3.054, 6.319], [7.015, 5.874, 6.694], [8.949, 10.359, 5.778], [5.611, 8.967, 12.328], [7.37, 8.236, 5.652], [0.148, 0.109, 11.101], [3.783, 0.12, 7.348], [2.78, 4.398, 10.069], [3.461, 9.398, 6.316], [6.655, 7.831, 11.795], [7.291, 8.768, 8.858], [8.755, 1.414, 7.844], [5.871, 6.417, 12.029], [7.462, 5.286, 15.272], [8.021, 3.857, 10.307], [8.385, 6.457, 14.642], [5.468, 4.855, 11.829], [2.096, 7.242, 5.447], [6.136, 8.044, 7.968], [7.091, 1.838, 5.714], [0.297, 3.753, 13.314], [9.135, 4.276, 7.064], [0.604, 6.722, 5.934], [6.324, 7.329, 6.505], [3.176, 3.6, 8.699], [9.381, 0.094, 10.054], [1.496, 0.287, 10.163], [7.796, 2.282, 10.004], [7.843, 4.937, 9.082], [9.776, 2.42, 5.569], [7.22, 7.98, 10.279], [1.763, 8.31, 9.452], [1.421, 3.504, 6.734], [3.222, 7.095, 7.77], [6.817, 4.157, 11.325], [3.409, 7.758, 6.292], [8.639, 8.682, 7.899], [0.883, 3.717, 14.875], [4.869, 7.239, 5.783], [3.333, 9.526, 11.441], [10.0, 7.893, 5.67], [8.78, 8.806, 6.251], [4.55, 10.45, 13.994], [7.026, 10.352, 9.106], [2.48, 3.538, 15.006], [0.336, 4.452, 11.808], [0.269, 6.016, 12.017], [1.642, 3.784, 11.061], [5.224, 0.85, 7.123], [3.758, 9.966, 8.808], [9.431, 3.967, 11.095], [4.169, 4.664, 10.892], [0.204, 5.249, 5.314], [0.657, 6.54, 7.552], [2.612, 9.628, 9.972], [5.748, 2.313, 6.602], [0.204, 9.231, 11.907], [3.634, 9.636, 19.822], [3.591, 2.541, 19.887], [7.846, 2.531, 23.681], [6.154, 0.901, 17.978], [7.211, 6.11, 18.297], [4.832, 4.256, 19.558], [4.617, 7.785, 19.508], [1.118, 4.233, 18.165], [3.237, 8.049, 17.886], [2.596, 6.036, 23.674], [10.007, 7.712, 19.446], [10.287, 2.534, 23.624], [0.891, 0.984, 18.064], [7.848, 6.03, 23.676], [2.589, 9.535, 23.678], [10.241, 7.787, 21.667], [8.992, 7.783, 23.253], [8.88, 0.383, 17.615], [6.405, 9.531, 22.153], [8.565, 7.757, 17.629], [8.993, 0.78, 23.256], [0.843, 6.095, 20.05], [7.518, 4.278, 21.864], [0.333, 5.049, 15.587], [8.822, 9.445, 19.63], [3.739, 0.782, 23.254], [4.992, 0.781, 21.669], [7.521, 0.779, 21.867], [2.22, 2.559, 18.453], [4.992, 7.78, 21.667], [3.74, 7.784, 23.25], [3.742, 4.283, 23.255], [9.897, 0.756, 19.452], [6.128, 6.066, 20.054], [0.899, 2.512, 20.077], [1.156, 6.036, 22.147], [7.317, 9.541, 18.059], [6.326, 4.29, 18.191], [6.406, 6.03, 22.152], [7.52, 7.782, 21.865], [4.992, 4.282, 21.67], [10.243, 0.782, 21.668], [0.849, 9.441, 19.806], [10.288, 6.035, 23.621], [9.819, 6.63, 16.204], [6.165, 9.609, 19.895], [3.788, 3.72, 17.662], [2.27, 7.787, 21.859], [2.271, 0.786, 21.862], [1.75, 9.77, 16.296], [6.405, 2.528, 22.154], [4.075, 4.469, 15.853], [1.153, 9.536, 22.148], [8.876, 5.872, 19.418], [4.86, 0.814, 19.591], [10.284, 9.536, 23.623], [1.156, 2.535, 22.15], [2.594, 2.535, 23.679], [8.996, 2.634, 19.232], [2.982, 5.991, 16.272], [6.123, 2.489, 20.081], [3.504, 0.838, 17.841], [5.03, 9.531, 23.621], [8.993, 4.28, 23.251], [5.036, 2.531, 23.627], [5.038, 6.035, 23.627], [7.841, 9.532, 23.686], [2.27, 4.284, 21.864], [6.04, 7.773, 18.069], [10.226, 4.277, 19.606], [10.242, 4.281, 21.665], [2.238, 9.705, 18.295], [4.882, 0.64, 16.076], [9.95, 7.676, 12.938], [0.083, 2.347, 15.329], [5.371, 2.608, 15.356], [5.894, 5.493, 15.581], [6.538, 9.788, 16.022], [7.228, 2.544, 18.453], [10.376, 0.36, 16.067], [0.257, 7.822, 14.92], [2.346, 7.875, 15.521], [8.269, 5.176, 16.722], [3.688, 5.938, 19.439], [9.21, 2.063, 13.527], [7.023, 9.985, 13.962], [2.147, 6.073, 18.199], [9.0, 0.16, 14.458], [7.602, 3.862, 14.419], [6.948, 1.673, 13.367], [0.596, 7.332, 17.724]]}, "structure_after_r2SCAN": {"cell_angstrom": [10.5, 10.5, 29.0], "elements": "Si Si O O O O Si Si O Si Si Si O O Si O O O O O Si Si Si O Si Si O O Si Si O Si O O O O O Si Si O O O O O O O O O O O Si O Si O O O Si O O O Si O O O O O O O O Si Si O O O O O Hf Hf Hf O O O Hf O O O O O Hf O Hf O Hf O O O O Hf O O Hf O Hf Hf Hf O O Hf Hf O Hf O O O O O Hf O O O O O Hf Hf Hf O Hf O Hf O O O O O O Hf O O O O O Hf O Hf Yb Yb O O O O Mg Yb O Yb O O Yb Yb Mg O O O O", "tags": "1110111010001000001010101001111100010000111001100100101001011110011001011121111112121222212121211222122211121122221211122121211222111122222211211111111111111111111", "positions_angstrom": [[6.206, 2.91, 13.891], [8.255, 0.912, 9.277], [2.058, 5.762, 9.64], [2.651, 1.291, 7.31], [5.166, 3.991, 13.174], [10.446, 1.431, 11.98], [4.069, 9.281, 12.777], [8.625, 1.405, 6.2], [7.867, 8.268, 12.71], [2.862, 2.906, 7.24], [1.826, 6.92, 8.593], [10.411, 3.842, 6.151], [3.391, 8.11, 13.627], [6.499, 3.457, 7.474], [7.624, 4.631, 7.518], [4.256, 3.054, 6.319], [7.015, 5.874, 6.694], [8.949, 10.359, 5.778], [5.602, 8.959, 12.186], [7.37, 8.236, 5.652], [0.172, 0.154, 11.058], [3.783, 0.12, 7.348], [2.786, 4.404, 10.054], [3.461, 9.398, 6.316], [6.66, 7.811, 11.742], [7.291, 8.768, 8.858], [8.755, 1.414, 7.844], [5.896, 6.401, 12.01], [7.487, 5.234, 15.069], [8.019, 3.854, 10.297], [8.45, 6.351, 14.397], [5.463, 4.853, 11.79], [2.096, 7.242, 5.447], [6.136, 8.044, 7.968], [7.091, 1.838, 5.714], [0.277, 3.797, 13.253], [9.135, 4.276, 7.064], [0.604, 6.722, 5.934], [6.324, 7.329, 6.505], [3.176, 3.6, 8.699], [9.366, 0.09, 10.063], [1.487, 0.317, 10.078], [7.799, 2.282, 9.995], [7.843, 4.937, 9.082], [9.776, 2.42, 5.569], [7.266, 7.933, 10.245], [1.728, 8.323, 9.411], [1.421, 3.504, 6.734], [3.222, 7.095, 7.77], [6.809, 4.139, 11.311], [3.409, 7.758, 6.292], [8.639, 8.682, 7.899], [0.888, 3.704, 14.791], [4.869, 7.239, 5.783], [3.286, 9.522, 11.379], [10.0, 7.893, 5.67], [8.78, 8.806, 6.251], [4.526, 10.466, 13.823], [7.026, 10.352, 9.106], [2.488, 3.492, 14.879], [0.35, 4.469, 11.752], [0.319, 6.042, 11.907], [1.655, 3.776, 11.035], [5.224, 0.85, 7.123], [3.758, 9.966, 8.808], [9.427, 3.978, 11.079], [4.179, 4.7, 10.844], [0.204, 5.249, 5.314], [0.657, 6.54, 7.552], [2.581, 9.636, 9.921], [5.748, 2.313, 6.602], [0.248, 9.282, 11.876], [3.549, 9.582, 19.581], [3.494, 2.494, 19.666], [7.722, 2.474, 23.394], [6.109, 0.832, 17.749], [7.136, 6.059, 18.037], [4.736, 4.206, 19.29], [4.553, 7.744, 19.234], [1.066, 4.169, 17.944], [3.206, 8.026, 17.623], [2.472, 5.979, 23.388], [9.918, 7.669, 19.208], [10.163, 2.477, 23.337], [0.845, 0.901, 17.824], [7.724, 5.973, 23.39], [2.465, 9.478, 23.392], [10.117, 7.73, 21.381], [8.868, 7.726, 22.967], [8.876, 0.242, 17.331], [6.281, 9.474, 21.867], [8.512, 7.701, 17.396], [8.869, 0.723, 22.969], [0.741, 6.035, 19.782], [7.394, 4.221, 21.578], [0.391, 5.068, 15.495], [8.725, 9.398, 19.394], [3.615, 0.725, 22.967], [4.867, 0.724, 21.383], [7.396, 0.722, 21.581], [2.146, 2.498, 18.232], [4.868, 7.723, 21.38], [3.615, 7.727, 22.964], [3.618, 4.226, 22.969], [9.815, 0.692, 19.169], [6.055, 6.011, 19.776], [0.787, 2.447, 19.807], [1.032, 5.979, 21.861], [7.253, 9.483, 17.809], [6.231, 4.258, 17.905], [6.282, 5.973, 21.866], [7.395, 7.725, 21.579], [4.867, 4.224, 21.384], [10.119, 0.725, 21.382], [0.755, 9.388, 19.56], [10.164, 5.978, 23.334], [9.799, 6.619, 16.027], [6.064, 9.546, 19.632], [3.724, 3.649, 17.456], [2.145, 7.73, 21.573], [2.147, 0.728, 21.576], [1.857, 9.784, 16.048], [6.281, 2.471, 21.867], [4.098, 4.428, 15.679], [1.029, 9.479, 21.862], [8.804, 5.813, 19.144], [4.786, 0.767, 19.339], [10.159, 9.479, 23.337], [1.032, 2.478, 21.864], [2.47, 2.478, 23.393], [8.911, 2.563, 18.922], [3.019, 5.933, 16.091], [6.023, 2.453, 19.799], [3.444, 0.802, 17.654], [4.906, 9.474, 23.335], [8.869, 4.223, 22.965], [4.912, 2.474, 23.341], [4.914, 5.978, 23.34], [7.717, 9.474, 23.4], [2.146, 4.227, 21.578], [5.99, 7.727, 17.818], [10.127, 4.21, 19.33], [10.118, 4.224, 21.379], [2.179, 9.656, 18.081], [4.773, 0.565, 15.892], [9.94, 7.679, 12.814], [0.071, 2.333, 15.209], [5.367, 2.53, 15.234], [5.925, 5.472, 15.387], [6.468, 9.74, 15.809], [7.127, 2.517, 18.171], [10.405, 0.277, 15.811], [0.225, 7.868, 14.79], [2.355, 7.826, 15.381], [8.282, 5.133, 16.519], [3.624, 5.903, 19.181], [9.186, 2.122, 13.381], [7.012, 10.01, 13.8], [2.064, 5.995, 17.984], [8.972, 0.204, 14.253], [7.591, 3.78, 14.267], [6.901, 1.653, 13.171], [0.575, 7.339, 17.511]]}, "run_times": ["melt and quench of 2 cells with the learned potential PET-MAD, 64 runs (163 atoms): 2,110 to 5,695 s each on 4 vCPUs (AMD EPYC, Intel Xeon).", "r²SCAN relaxation in VASP, 128 runs (163 atoms): 940 to 15,876 s each on 16 vCPUs (AMD EPYC, Intel Xeon).", "HSE06 single point in VASP, 4 runs (163 atoms): 1,570 to 2,206 s each on 16 vCPUs (AMD EPYC)."]}